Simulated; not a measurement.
{"formula": "LaIr3Ge2", "space_group": "P6/mmm", "property": "orbital make-up of the electronic states", "method": {"name": "r²SCAN, with Löwdin's projections of the states", "program": "our DFT code", "known_error": "In our tests on 61 crystals, our DFT code and VASP agreed within 0.05 eV on a centre and 1 point on a share nine times in ten, but another choice of orbitals often changes a share by 10 to 60% of itself, and typically moves a centre by 0.1 eV, or by 0.3 for an early metal's d and 0.7 for a metal's p."}, "notes": ["Our DFT code projects the states on free atoms' orbitals, made orthogonal by Löwdin's method, and our own script averages over energy, so counts and shares are approximate.", "A shell's centre is the mean energy of the middle 80% of its filled states, over all its element's atoms, and its marks are the means around their 10% and 90% points. Its count includes its share of the bonds, so a formally empty shell has one too.", "Energies are from the Fermi level, and states are counted down to −12 eV, or −17 for La 5d, Ge 4s and Ge 4p. A shell may have gaps between its marks, so its centre is a mean and needn't be a level. Weight in a distant band can pull a mark far out, and the centre too.", "Densities of states are of both spins, and are converged to about 5%, except beside narrow peaks and in dips. Those at the Fermi level are averaged over about 0.1 eV, so beside a steep edge they take in its tail.", "The rest of the states lies in shells that aren't named, such as most elements' outer s, or in no orbital, as between the atoms. Most metals' empty p shells aren't projected on, so their neighbours' counts and shares take in part of that weight.", "The d shell of La is wide enough to take in part of the neighbours' states, so its weight in the filled states and at the Fermi level can be too high.", "The f shell of La is empty in the free atom, so its count is mixed in from other states, and its weight in the filled states and at the Fermi level depends much on the projection.", "These states are calculated without spin–orbit coupling, which would split Ir 5d."], "structure": {"cell": {"a": 5.688, "c": 3.79}, "sites": [["La", "1a", 0, 0, 0], ["Ir", "3g", 0.5, 0, 0.5], ["Ge", "2c", "1/3", "2/3", 0]], "relaxed_in": "r²SCAN", "starting_structure": "a calculated one from the Materials Project"}, "values": {"filled_shells": {"La 5d": {"electrons_per_atom": 2.1, "centre_eV": -3.12, "lower_mark_eV": -8.0, "upper_mark_eV": -0.7}, "La 4f": {"electrons_per_atom": 0.2, "centre_eV": -2.18, "lower_mark_eV": -5.1, "upper_mark_eV": -0.5}, "Ir 5d": {"electrons_per_atom": 8.1, "centre_eV": -3.1, "lower_mark_eV": -5.8, "upper_mark_eV": -1.2}, "Ge 4s": {"electrons_per_atom": 1.3, "centre_eV": -10.08, "lower_mark_eV": -11.6, "upper_mark_eV": -4.9}, "Ge 4p": {"electrons_per_atom": 2.7, "centre_eV": -4.62, "lower_mark_eV": -7.2, "upper_mark_eV": -1.3}}, "states_at_the_fermi_level_per_eV_per_atom": 0.22, "mean_states_per_eV_per_atom_in_ranges_from_the_fermi_level": {"−1.5 to 0 eV": 0.61, "−0.3 to 0 eV": 0.32, "0 to 0.3 eV": 0.26, "0 to 1.5 eV": 0.47}, "shares_at_the_fermi_level_percent": {"Ir 5d": 48, "Ge 4p": 18, "La 5d": 14, "Ge 4s": 4, "La 4f": 2, "the rest": 13}, "states_at_the_fermi_level_per_eV_per_atom_of_its_element": {"La 5d": 0.18, "La 4f": 0.033, "Ir 5d": 0.22, "Ge 4s": 0.028, "Ge 4p": 0.12}}, "ground_state": {"method": "r²SCAN", "program": "our DFT code", "energy_above_hull_meV_per_atom": 9, "magnetic_order": "none"}, "notes_on_the_results": {"notes": ["Within 1.5 eV of the Fermi level the density of states, per eV and atom and averaged over about 0.1 eV, is highest (1.13) at the lower end of that range. Within 1.5 eV of the Fermi level it is lowest (0.22) at the Fermi level."]}, "run_times": {"this_property": ["Our DFT code, r²SCAN single point with density of states (6 atoms, 441 k-points, 2,873-point k-mesh for the density of states): 12 s on 4 vCPUs (AMD EPYC)."]}}